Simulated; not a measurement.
{"subject": "A step of wet etching: the Si–H bond of Si(OH)–H on an edge of a ten-atom cage cut from silicon and capped with H, as on a (100) face, attacked in water by OH⁻, with 3 further water molecules", "context": "The cluster is a free molecule that stands for one site of silicon, with no lattice to hold it. The etchant is met in TMAH, KOH and ammonia baths. Clusters and etchants are crossed systematically, so this needn't be a workable etch, and one step's rate isn't a film's etch rate.", "cluster_smiles": "O[Si:1]1([H:2])[SiH]2[SiH2][SiH]3[SiH2][SiH]([SiH2]2)[SiH2][SiH]1[SiH2]3", "etchant_smiles": "[OH-:3]", "numbered_atoms": "1 is the centre, 2 leaves it, and 3 or an atom like it attacks. Protons on N, O, S and halogens are free to move, so the names are of the starting forms.", "total_charge": -1, "method": {"search": "A learned potential (OrbMol-v2), with a correction for the solvent that we fitted to DFT, searched at random for the complexes, intermediates and saddles, with protons passing directly or by way of the other molecules. It kept only paths on which the named etchant breaks the named bond, though a water may bind the centre too, and which leave the cluster's other bonds whole. So an attack by another of the molecules, on another bond or on a capping group may be faster. Most of that search ran on a quicker network that we taught to copy the potential, which then refined the lowest. All structures are closed shells, so no path by way of radicals, or of the solid's own electrons and holes, was searched.", "structures_and_vibrations": "B3LYP-D4 in PySCF, in a C-PCM continuum of water with SMD's radii (but at least 2 Å for metals), then converged the lowest candidates, followed each saddle downhill to both its ends by relaxations in short steps, and gave the vibrations, by differences of its forces. Its basis is def2-SVP on H to F, and def2-TZVP on heavier atoms without the main groups' f functions, with diffuse functions on N, chalcogens and halogens. Every structure, vibration and energy here is from DFT or beyond. ", "energies": "Final energies are single points by PySCF, in the def2-TZVPD basis with density fitting, in SMD's continuum of water at 25 °C, with SMD18's radii for Br and I and at least 2 Å for each metal. Elements past Kr have def2's scalar-relativistic core potentials, and there is no other relativity, no spin–orbit coupling and no counterpoise correction. The second continuum is C-PCM, with 1.2 times the van der Waals radii (1.32 Å for H, and at least 2.4 Å for metals) and no surface tensions. The values in a vacuum are on the same structures. There most ions with two or more negative charges don't bind their last electrons, which only the basis holds in. CCSD(T) is a composite estimate of its basis limit in a vacuum, with ωB97M-V's solvation energy added: Hartree–Fock in quadruple zeta, MP2's correlation extrapolated from triple and quadruple zeta (both by PySCF), and Psi4's DLPNO-CCSD(T) less its local MP2 in triple zeta, with its normal cut-offs, but for a tight one on pairs and looser ones on triples. The bases are jun-cc-pV(n+d)Z for H, B to F and Al to Cl, cc-pwCVnZ for the d block, and aug-cc-pwCVnZ less its highest diffuse shell for the heavier p block, with core potentials from Cu on. The d block's outer cores and the heavier p block's d shells are correlated, and other cores are frozen. On 14 small reactions of ours, the local approximation was 0.014 eV (0.6% of their mean size) from canonical CCSD(T) on average, and at most 0.04 eV (3%), and bound every complex a little too weakly.", "charges_and_bond_orders": "Charges, Wiberg's bond orders (both in intrinsic atomic orbitals) and frontier levels are ωB97M-V's in SMD. Atoms are numbered by their lines in that point's own structure, and angles are in degrees.", "free_energies": "A free energy adds to each method's energy the zero-point and thermal terms of a rigid rotor and harmonic oscillator, with Grimme's free-rotor entropy for soft modes, at 1 mol/L. Each state is the lowest arrangement that was found for it, with no symmetry number or entropy of conformers, so values are for one bond. Changes of conformer and of hydrogen bonds, the moves of protons away from an intermediate's centre or within the reactants' and products' complexes, and a metal's uptake of water are all taken to be fast.", "barriers_and_rates": "The barrier is the largest rise in free energy along the path, from the separate reactants, their complex, or any intermediate that is reached before that rise's top. B3LYP-D4, with estimated thermal terms, judges which minima off the path are so reached. But where such a minimum seemed deep enough to raise the barrier, and its way in lay within about 30 kJ/mol of that top, ωB97M-V at 25 °C settles it for all methods. Every method's barrier is along the path that is lowest by ωB97M-V, which needn't be its own lowest. Rates are Eyring's, with no tunnelling or recrossing. The continuum is that of pure water at 25 °C at every temperature, which is a rough stand-in for a hot or concentrated bath, and its own entropy is counted in the energy. Bringing molecules together costs a gas's entropy here, so a barrier from the separate reactants probably grows too fast with temperature, by roughly 15 kJ/mol in 100 K, and these rates give no reliable activation energy."}, "known_errors": "These calculations missed their check against measurements, in every method. On 31 measured rates of molecules in water, ωB97M-V's barriers are 13 kJ/mol (17%) off on average, which is over a hundredfold in rate. It orders 49 of 53 clearly different pairs of molecules' rates rightly, but its differences are about as far off as the measured ones are large. Against 19 etch rates of Si, Ge and their compounds, each taken as one site's barrier, it's 27 kJ/mol (30%) off, and orders only 16 of 21 clear pairs rightly, so it doesn't predict selectivities. Its 22 activation energies are 30 kJ/mol (51%) too low on average. No molecule tested an oxidation, fluoride's attack on Si, or any bond of Si or Ge but Si–O, and nothing tested HfO₂, ZrO₂, a low-k film or any III–V compound but AlN. For Si–Si and Si–H bonds, ωB97M-V's barriers are 4 kJ/mol (5%) off on average against five etch rates of silicon, in baths with no oxidant. Water's own path also runs in such a bath, so a barrier above water's doesn't mean that this etchant slows the step. In our own tests, three new searches in place of the one, with an earlier and less thorough way of following them up, moved 102 barriers by 4 kJ/mol (6%) on average, 13 of them by over 10, and by at most 26. Converging and vibrating the structures again in a triple-zeta basis on every atom moved 21 smaller cases' barriers by 1.2 kJ/mol (1.4%) on average, and by at most 4. The forces leave out the grid's response. Adding it, on a finer grid, moved 34 structures' free energies by 0.3 kJ/mol on average (0.4% of a typical barrier), and by at most 3.", "separate_reactants": {"about": "The zero of every level is the cluster alone at 1 mol/L, and the etchant together with its waters at 1 mol/L, each in the continuum.", "cluster": {"centre": "Si2", "centre's_charge": 0.74, "centre's_neighbours": [{"atoms": "Si2–H13", "group": "H, which leaves", "length_ang": 1.492, "bond_order": 0.9, "charge": -0.15}, {"atoms": "Si2–O1", "group": "OH", "length_ang": 1.675, "bond_order": 0.75, "charge": -0.9, "hydrogen_bonds_accepted": 0, "angle_from_the_leaving_atom": 110}, {"atoms": "Si2–Si3", "group": "SiH(Si)(Si)", "length_ang": 2.344, "bond_order": 0.97, "charge": 0.01, "angle_from_the_leaving_atom": 110}, {"atoms": "Si2–Si10", "group": "SiH(Si)(Si)", "length_ang": 2.351, "bond_order": 0.94, "charge": -0.02, "angle_from_the_leaving_atom": 109}], "highest_filled_eV": -9.195, "lowest_empty_eV": 0.374}, "etchant_with_its_waters": {"molecules": "OH⁻ + 3 H₂O", "highest_filled_eV": -9.85}}, "mechanism": "associative: the centre takes a new group, and the bond breaks afterwards", "lowest_path_found": [{"point": "the reactants' complex", "molecules": "Si₁₀H₁₅O⁻ + 4 H₂O", "free_energy_at_25_C_kJ_per_mol": {"ωB97M-V": -20.0, "PBE0-D3(BJ)": -20.9, "r²SCAN-D4": -26.3, "LC-ωPBE-D3(BJ)": -12.8, "ωB97M-V in C-PCM": -20.8}, "energy_without_thermal_terms_by_ωB97M-V_kJ_per_mol": -89.8, "centre": "Si2", "centre's_charge": 0.78, "centre's_neighbours": [{"atoms": "Si2–H3", "group": "H, which leaves", "length_ang": 1.502, "bond_order": 0.87, "charge": -0.18}, {"atoms": "Si2–O1", "group": "O", "length_ang": 1.613, "bond_order": 0.92, "charge": -1.02, "hydrogen_bonds_accepted": 3, "angle_from_the_leaving_atom": 113}, {"atoms": "Si2–Si4", "group": "SiH(Si)(Si)", "length_ang": 2.364, "bond_order": 0.91, "charge": -0.04, "angle_from_the_leaving_atom": 106}, {"atoms": "Si2–Si11", "group": "SiH(Si)(Si)", "length_ang": 2.364, "bond_order": 0.91, "charge": -0.04, "angle_from_the_leaving_atom": 106}], "imaginary_modes_counted_as_real_per_cm": ["2i"]}, {"point": "saddle 1", "what": "Between the two ends of its descents, Si2–O14 forms.", "unstable_mode_per_cm": "126i", "that_mode_mostly_changes": ["Si2–O14"], "free_energy_at_25_C_kJ_per_mol": {"ωB97M-V": 45.1, "PBE0-D3(BJ)": 50.8, "r²SCAN-D4": 43.1, "LC-ωPBE-D3(BJ)": 53.3, "ωB97M-V in C-PCM": 38.7}, "energy_without_thermal_terms_by_ωB97M-V_kJ_per_mol": -30.8, "centre": "Si2", "centre's_charge": 0.76, "centre's_neighbours": [{"atoms": "Si2–H3", "group": "H, which leaves", "length_ang": 1.517, "bond_order": 0.83, "charge": -0.22}, {"atoms": "Si2–O1", "group": "OH", "length_ang": 1.677, "bond_order": 0.74, "charge": -0.88, "hydrogen_bonds_accepted": 1, "angle_from_the_leaving_atom": 96}, {"atoms": "Si2–Si4", "group": "SiH(Si)(Si)", "length_ang": 2.345, "bond_order": 0.94, "charge": 0.01, "angle_from_the_leaving_atom": 99}, {"atoms": "Si2–Si11", "group": "SiH(Si)(Si)", "length_ang": 2.346, "bond_order": 0.93, "charge": 0.01, "angle_from_the_leaving_atom": 98}, {"atoms": "Si2–O14", "group": "OH", "length_ang": 2.479, "bond_order": 0.15, "charge": -0.9, "hydrogen_bonds_accepted": 2, "angle_from_the_leaving_atom": 173}]}, {"point": "intermediate 1", "what": "an adduct", "molecules": "Si₁₀H₁₇O₂⁻ + 3 H₂O", "free_energy_at_25_C_kJ_per_mol": {"ωB97M-V": 0.7, "PBE0-D3(BJ)": 6.6, "r²SCAN-D4": 3.2, "LC-ωPBE-D3(BJ)": 17.8, "ωB97M-V in C-PCM": -2.2}, "energy_without_thermal_terms_by_ωB97M-V_kJ_per_mol": -76.1, "centre": "Si2", "centre's_charge": 0.99, "centre's_neighbours": [{"atoms": "Si2–H3", "group": "H, which leaves", "length_ang": 1.503, "bond_order": 0.84, "charge": -0.21}, {"atoms": "Si2–O1", "group": "OH", "length_ang": 1.714, "bond_order": 0.65, "charge": -0.87, "hydrogen_bonds_accepted": 1, "angle_from_the_leaving_atom": 123}, {"atoms": "Si2–Si4", "group": "SiH(Si)(Si)", "length_ang": 2.547, "bond_order": 0.68, "charge": -0.14, "angle_from_the_leaving_atom": 84}, {"atoms": "Si2–Si11", "group": "SiH(Si)(Si)", "length_ang": 2.37, "bond_order": 0.88, "charge": -0.06, "angle_from_the_leaving_atom": 114}, {"atoms": "Si2–O13", "group": "OH", "length_ang": 1.791, "bond_order": 0.5, "charge": -0.92, "hydrogen_bonds_accepted": 1, "angle_from_the_leaving_atom": 93}]}, {"point": "saddle 2", "what": "Between the two ends of its descents, Si2–H3 breaks, H17 moves from O1 to O16 and H37 moves from O16 to H3.", "unstable_mode_per_cm": "322i", "that_mode_mostly_changes": ["H3–H37", "Si2–H3", "O16–H37"], "free_energy_at_25_C_kJ_per_mol": {"ωB97M-V": 40.1, "PBE0-D3(BJ)": 40.0, "r²SCAN-D4": 34.0, "LC-ωPBE-D3(BJ)": 48.2, "ωB97M-V in C-PCM": 34.1}, "energy_without_thermal_terms_by_ωB97M-V_kJ_per_mol": -21.5, "centre": "Si2", "centre's_charge": 1.07, "centre's_neighbours": [{"atoms": "Si2–H3", "group": "H, which leaves", "length_ang": 2.465, "bond_order": 0.13, "charge": -0.42}, {"atoms": "Si2–O1", "group": "OH", "length_ang": 1.676, "bond_order": 0.72, "charge": -0.89, "hydrogen_bonds_accepted": 1, "angle_from_the_leaving_atom": 81}, {"atoms": "Si2–Si4", "group": "SiH(Si)(Si)", "length_ang": 2.35, "bond_order": 0.89, "charge": -0.04, "angle_from_the_leaving_atom": 76}, {"atoms": "Si2–Si11", "group": "SiH(Si)(Si)", "length_ang": 2.344, "bond_order": 0.92, "charge": 0.01, "angle_from_the_leaving_atom": 75}, {"atoms": "Si2–O13", "group": "OH", "length_ang": 1.681, "bond_order": 0.71, "charge": -0.94, "hydrogen_bonds_accepted": 0, "angle_from_the_leaving_atom": 176}], "other_changing_bonds": [{"atoms": "H3–H37", "length_ang": 1.17, "bond_order": 0.34}, {"atoms": "O16–H37", "length_ang": 1.107, "bond_order": 0.53}]}, {"point": "the products' complex", "molecules": "Si₁₀H₁₅O₂⁻ + H₂ + 3 H₂O", "free_energy_at_25_C_kJ_per_mol": {"ωB97M-V": -87.9, "PBE0-D3(BJ)": -79.0, "r²SCAN-D4": -93.6, "LC-ωPBE-D3(BJ)": -78.2, "ωB97M-V in C-PCM": -92.5}, "energy_without_thermal_terms_by_ωB97M-V_kJ_per_mol": -134.0, "centre": "Si2", "centre's_charge": 1.16, "centre's_neighbours": [{"atoms": "Si2–H3", "group": "H₂, which leaves", "length_ang": 4.532, "bond_order": 0, "charge": 0.0}, {"atoms": "Si2–O1", "group": "OH", "length_ang": 1.675, "bond_order": 0.73, "charge": -0.94, "hydrogen_bonds_accepted": 0}, {"atoms": "Si2–Si4", "group": "SiH(Si)(Si)", "length_ang": 2.365, "bond_order": 0.88, "charge": -0.05}, {"atoms": "Si2–Si11", "group": "SiH(Si)(Si)", "length_ang": 2.377, "bond_order": 0.84, "charge": -0.1}, {"atoms": "Si2–O13", "group": "O", "length_ang": 1.601, "bond_order": 0.95, "charge": -1.06, "hydrogen_bonds_accepted": 2}]}], "barrier": {"at_25_C_kJ_per_mol": {"ωB97M-V": 65.1, "PBE0-D3(BJ)": 71.7, "LC-ωPBE-D3(BJ)": 66.1, "ωB97M-V in C-PCM": 59.5}, "range_over_the_methods_kJ_per_mol": 12.2, "that_range_as_percent_of_ωB97M-V's_barrier": 19, "by_ωB97M-V_it_runs": "from the reactants' complex to saddle 1", "its_parts_by_ωB97M-V_kJ_per_mol": {"energy_in_a_vacuum": 39.0, "the_continuum": 20.0, "zero_point_energy": -1.8, "thermal_enthalpy": -4.0, "minus_T_times_entropy": 11.9}, "the_same_rise_by_the_structures'_B3LYP-D4_kJ_per_mol": 74.2}, "rates": [{"celsius": 25, "barrier_by_ωB97M-V_kJ_per_mol": 65.1, "log10_of_the_rate_per_second_with_1_mol_per_L_of_etchant": {"ωB97M-V": 1.4, "PBE0-D3(BJ)": 0.2, "r²SCAN-D4": 0.6, "LC-ωPBE-D3(BJ)": 1.2, "ωB97M-V in C-PCM": 2.4}, "log10_of_the_dilute_rate_constant_from_the_separate_reactants_by_ωB97M-V_L_per_mol_s": 4.9}, {"celsius": 80, "barrier_by_ωB97M-V_kJ_per_mol": 66.8, "log10_of_the_rate_per_second_with_1_mol_per_L_of_etchant": {"ωB97M-V": 3.0, "PBE0-D3(BJ)": 2.0, "r²SCAN-D4": 2.3, "LC-ωPBE-D3(BJ)": 2.8, "ωB97M-V in C-PCM": 3.8}}], "net_reaction": {"about": "That bond's reaction with the neutral reagent, between separate molecules in the continuum with no explicit water, each at 1 mol/L but for water, which is pure. Against eight measured equilibria, ωB97M-V's net reactions are 28 kJ/mol (109%) too favourable for the four in which HF replaces a borate's OH, and 6 (47%) off on average for the rest.", "smiles": "O + O[SiH]1[SiH]2[SiH2][SiH]3[SiH2][SiH]([SiH2]2)[SiH2][SiH]1[SiH2]3 >> O[Si]1(O)[SiH]2[SiH2][SiH]3[SiH2][SiH]([SiH2]2)[SiH2][SiH]1[SiH2]3 + [H][H]", "free_energy_at_25_C_kJ_per_mol": {"ωB97M-V": -74.9, "PBE0-D3(BJ)": -66.6, "r²SCAN-D4": -79.0, "LC-ωPBE-D3(BJ)": -70.9, "CCSD(T)": -71.5, "ωB97M-V in C-PCM": -82.5}, "energy_without_thermal_terms_by_ωB97M-V_kJ_per_mol": -62.3}, "other_saddles_or_held_points": {"about": "These are the structures' own B3LYP-D4 energies, with no thermal terms, above the reactants' complex. None is on the paths above.", "list": [{"between": ["the products' complex", "an intermediate with the bond broken and a new group on the centre"], "is_a_saddle": true, "energy_kJ_per_mol": 58.0, "changing_bonds_ang": ["O–H 1.17", "H–H 1.07"]}, {"between": ["intermediate 1", "an intermediate with the bond broken and a new group on the centre"], "is_a_saddle": false, "energy_kJ_per_mol": 104.1, "changing_bonds_ang": ["Si–H 3.02"]}]}, "starts_in_the_search": 8554, "series": ["Si–H on cages cut from silicon, in which what changes is the site", "Si(OH)–H on an edge of a ten-atom cage cut from silicon and capped with H, as on a (100) face with each etchant"], "structures_ang": {"the separate cluster": ["O -1.976 -3.058 0.695", "Si -0.884 -2.355 -0.363", "Si 1.015 -1.841 0.912", "Si 2.613 -0.806 -0.463", "Si 1.733 1.164 -1.385", "Si 1.101 2.618 0.346", "Si -0.516 1.591 1.704", "Si 0.389 -0.368 2.629", "Si -2.395 1.059 0.401", "Si -1.772 -0.402 -1.326", "Si -0.151 0.630 -2.676", "H -2.850 -3.300 0.350", "H -0.534 -3.320 -1.445", "H 1.585 -3.091 1.494", "H 3.022 -1.736 -1.552", "H 3.824 -0.490 0.345", "H 2.763 1.818 -2.243", "H 0.550 3.876 -0.231", "H 2.293 2.974 1.164", "H -0.912 2.523 2.800", "H 1.577 -0.027 3.460", "H -0.615 -1.022 3.514", "H -2.979 2.306 -0.166", "H -3.434 0.418 1.254", "H -2.968 -0.747 -2.151", "H -0.719 1.867 -3.280", "H 0.240 -0.282 -3.787"], "the reactants' complex": ["O 0.609 2.044 0.950", "Si 0.342 0.543 1.474", "H 0.531 0.398 2.957", "Si -1.863 -0.180 1.020", "Si -2.233 -0.213 -1.297", "Si -0.742 -1.706 -2.325", "Si -1.111 -3.860 -1.470", "Si -0.760 -3.862 0.850", "Si -2.243 -2.343 1.849", "Si 1.443 -3.188 1.295", "Si 1.805 -1.020 0.471", "Si 1.465 -1.064 -1.850", "O 1.107 5.202 -0.672", "O -1.176 3.614 -0.181", "O 1.329 4.302 2.205", "O 2.503 2.755 -0.734", "H 1.795 2.412 -0.107", "H -2.859 0.745 1.643", "H -3.633 -0.624 -1.608", "H -2.038 1.149 -1.873", "H -0.965 -1.713 -3.801", "H -2.504 -4.294 -1.771", "H -0.187 -4.830 -2.124", "H -0.994 -5.234 1.390", "H -3.645 -2.769 1.577", "H -2.052 -2.367 3.327", "H 1.682 -3.227 2.766", "H 2.392 -4.152 0.667", "H 3.230 -0.649 0.730", "H 2.406 -2.016 -2.509", "H 1.720 0.282 -2.438", "H 1.700 4.427 -0.797", "H -1.508 3.162 -0.970", "H -0.541 2.959 0.244", "H 1.337 4.861 1.406", "H 1.065 3.415 1.838", "H 2.367 2.261 -1.556", "H 0.225 4.777 -0.577"], "saddle 1": ["O -0.306 -1.025 2.902", "Si 0.291 -0.865 1.343", "H 1.557 -1.665 1.578", "Si -0.627 -2.140 -0.399", "Si -1.894 -0.942 -1.963", "Si -0.625 0.845 -2.806", "Si 1.279 -0.029 -3.866", "Si 2.571 -1.224 -2.312", "Si 1.247 -3.001 -1.527", "Si 3.212 0.265 -0.608", "Si 1.302 1.078 0.504", "Si 0.088 2.286 -1.093", "O -1.296 2.667 2.648", "O -1.747 0.543 1.243", "O 0.237 1.272 4.492", "O -3.079 -0.723 2.978", "H -1.277 -0.917 3.028", "H -1.436 -3.275 0.138", "H -2.288 -1.828 -3.095", "H -3.151 -0.422 -1.353", "H -1.436 1.606 -3.802", "H 2.081 1.082 -4.452", "H 0.870 -0.926 -4.984", "H 3.783 -1.766 -2.997", "H 0.848 -3.830 -2.700", "H 2.046 -3.873 -0.620", "H 4.130 -0.427 0.340", "H 3.989 1.368 -1.245", "H 1.751 1.994 1.594", "H 0.973 3.313 -1.718", "H -1.075 3.009 -0.513", "H -1.499 1.856 2.058", "H -2.167 0.736 0.395", "H -2.153 2.951 2.996", "H -0.303 1.851 3.902", "H 0.163 0.400 4.054", "H -2.682 -0.153 2.215", "H -3.377 -0.089 3.646"], "intermediate 1": ["O -0.024 0.439 2.841", "Si -0.031 1.476 1.478", "H -0.917 2.686 1.378", "Si -2.117 0.207 0.752", "Si -2.114 -2.031 0.037", "Si -0.679 -2.195 -1.808", "Si -1.557 -0.953 -3.595", "Si -1.864 1.271 -2.916", "Si -3.226 1.304 -1.010", "Si 0.230 2.142 -2.323", "Si 1.182 0.995 -0.501", "Si 1.374 -1.243 -1.196", "O 1.299 2.405 2.236", "O 0.772 -2.158 2.802", "O 3.410 -1.588 2.339", "O 3.618 1.139 2.993", "H 1.512 3.216 1.752", "H -3.151 0.226 1.851", "H -3.453 -2.586 -0.333", "H -1.580 -2.945 1.094", "H -0.466 -3.608 -2.244", "H -0.637 -1.018 -4.767", "H -2.859 -1.539 -4.029", "H -2.444 2.062 -4.044", "H -3.483 2.736 -0.666", "H -4.558 0.726 -1.365", "H 0.088 3.591 -1.993", "H 1.146 2.064 -3.499", "H 2.593 1.499 -0.434", "H 2.297 -1.281 -2.369", "H 2.007 -2.085 -0.142", "H 0.603 0.736 3.522", "H 2.787 1.581 2.693", "H 0.388 -1.247 2.750", "H 3.572 -1.702 1.391", "H 2.462 -1.846 2.460", "H 3.516 0.195 2.738", "H 0.302 -2.672 2.128"], "saddle 2": ["O -0.134 2.099 -1.992", "Si -0.320 1.280 -0.542", "H 1.709 0.142 -1.358", "Si -0.954 -0.974 -0.745", "Si -2.061 -1.499 1.260", "Si -0.590 -1.158 3.062", "Si 1.268 -2.569 2.779", "Si 2.381 -2.045 0.775", "Si 0.862 -2.423 -0.965", "Si 3.110 0.172 0.953", "Si 1.272 1.597 1.149", "Si 0.182 1.061 3.163", "O -1.657 2.059 0.115", "O -3.941 1.582 -1.350", "O -2.388 2.044 -3.561", "O 1.988 1.176 -3.357", "H 0.618 1.817 -2.580", "H -1.909 -1.160 -1.882", "H -2.518 -2.919 1.300", "H -3.273 -0.647 1.435", "H -1.277 -1.505 4.343", "H 2.190 -2.414 3.941", "H 0.814 -3.990 2.764", "H 3.555 -2.961 0.643", "H 1.488 -2.384 -2.313", "H 0.371 -3.832 -0.790", "H 3.891 0.245 2.235", "H 4.064 0.569 -0.115", "H 1.718 3.024 1.209", "H -0.964 1.980 3.417", "H 1.101 1.174 4.334", "H -2.517 1.909 -0.347", "H -4.155 0.637 -1.319", "H -3.484 1.715 -2.218", "H -1.546 2.129 -3.049", "H -2.537 2.919 -3.951", "H 1.925 0.612 -2.407", "H 1.719 0.537 -4.036"], "the products' complex": ["O 2.242 1.081 1.320", "Si 0.936 1.065 0.271", "H -1.721 4.729 0.486", "Si -0.933 0.920 1.713", "Si -2.896 0.556 0.481", "Si -2.720 -1.432 -0.755", "Si -2.429 -3.217 0.741", "Si -0.465 -2.895 1.986", "Si -0.666 -0.888 3.186", "Si 1.360 -2.783 0.515", "Si 1.084 -0.971 -0.949", "Si -0.865 -1.366 -2.191", "O 0.895 2.315 -0.728", "O 3.122 2.634 -2.066", "O 4.528 1.202 -0.214", "O -0.966 2.712 -2.561", "H 3.121 1.088 0.864", "H -1.100 2.165 2.523", "H -3.165 1.698 -0.436", "H -4.069 0.441 1.395", "H -3.970 -1.648 -1.544", "H -2.348 -4.501 -0.013", "H -3.600 -3.310 1.658", "H -0.289 -4.035 2.935", "H -1.828 -0.999 4.115", "H 0.549 -0.689 4.026", "H 2.616 -2.621 1.303", "H 1.468 -4.078 -0.218", "H 2.244 -0.945 -1.893", "H -0.787 -2.656 -2.935", "H -1.064 -0.293 -3.208", "H -1.315 4.139 0.229", "H 3.344 3.576 -2.052", "H 2.240 2.558 -1.573", "H 4.721 0.337 -0.606", "H 4.111 1.728 -0.946", "H -1.114 1.861 -2.998", "H -0.272 2.522 -1.861"]}, "run_times": ["search by a learned potential (OrbMol-v2) plus a model of solvation (38 atoms): 1,035 s on 32 vCPUs (AMD EPYC).", "convergence of saddles, with the descents to their ends, by B3LYP-D4 in C-PCM water, in PySCF, 4 runs (38 atoms): 1,813 to 3,719 s each on 16 vCPUs (AMD EPYC, Intel Xeon).", "relaxation of the lowest candidates by B3LYP-D4 in C-PCM water, in PySCF, 5 runs (27 to 38 atoms): 231 to 1,227 s each on 16 vCPUs (AMD EPYC).", "vibrations by B3LYP-D4 in C-PCM water, in PySCF, 12 runs (27 to 38 atoms): 805 to 1,982 s each on 32 vCPUs (AMD EPYC, Intel Xeon).", "search by a learned potential (OrbMol-v2) plus a model of solvation, 3 runs (11 to 28 atoms): 56 to 298 s each on 16 vCPUs (AMD EPYC).", "relaxation of the lowest candidates by B3LYP-D4 in C-PCM water, in PySCF, 3 runs (2 to 11 atoms): 12 to 108 s each on 4 vCPUs (AMD EPYC).", "vibrations by B3LYP-D4 in C-PCM water, in PySCF, 3 runs (2 to 11 atoms): 4 to 101 s each on 4 vCPUs (AMD EPYC).", "search by a learned potential (OrbMol-v2) plus a model of solvation, 2 runs (2 to 3 atoms): 10 to 13 s each on 4 vCPUs (AMD EPYC).", "def2-TZVPD single points in PySCF, in four functionals in SMD water, and in ωB97M-V also in C-PCM and a vacuum, 5 runs (38 atoms): 727 to 1,148 s each on 16 vCPUs (AMD EPYC).", "def2-TZVPD single points in PySCF, in four functionals in SMD water, and in ωB97M-V also in C-PCM and a vacuum, 2 runs (27 to 28 atoms): 688 to 810 s each on 8 vCPUs (AMD EPYC, Intel Xeon).", "def2-TZVPD single points in PySCF, in four functionals in SMD water, and in ωB97M-V also in C-PCM and a vacuum, 3 runs (2 to 11 atoms): 5 to 74 s each on 4 vCPUs (AMD EPYC)."]}